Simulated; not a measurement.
{"formula": "K2Te3", "space_group": "Pnma", "property": "band gap", "method": {"name": "HSE06, without phonons or spin–orbit coupling, but for the values that name the coupling", "program": "dft", "known_error": "In our tests on 150 semiconductors to which it gave 1 to 4 eV, HSE06 missed the measured gap by 0.3 eV on average, and was up to about 1 eV too narrow in ionic ones."}, "notes": ["HSE06's band edges were sought on its k-mesh, at points where the ground state's bands lie at or near their edges, and where its own levels pointed to a narrower gap. So a place that symmetry doesn't fix is usually taken from those bands, and is only rough.", "The change that spin–orbit coupling makes to the gap is from HSE06 made self-consistent with it.", "Coordinates of k are in the reciprocal axes of the conventional cell."], "caution": "The crystal's structure or ground state is in some doubt; see the notes after the results.", "structure": {"cell": {"a": 15.983, "b": 10.077, "c": 4.569}, "sites": [["K", "8d", 0.1232, 0.0296, 0.2199], ["Te", "4c", 0.0169, 0.25, 0.696], ["Te", "4c", 0.2392, 0.25, 0.7915], ["Te", "4c", 0.3767, 0.25, 0.1882]], "relaxed_in": "r²SCAN+rVV10", "starting_structure": "a measured one from the Crystallography Open Database"}, "values": {"band_gap_eV": 1.26, "gap_type": "indirect", "valence_top_at": "near k = (0.22, 0, 0)", "conduction_bottom_at": "near k = (0, 0, 0.2)", "least_direct_gap_eV": 1.52, "least_direct_gap_at": "near k = (0, 0, 0.17)", "band_gap_with_spin_orbit_eV": 1.23, "least_direct_gap_with_spin_orbit_eV": 1.41}, "ground_state": {"method": "r²SCAN+rVV10", "program": "dft", "energy_above_hull_meV_per_atom": 0, "band_gap_eV": 0.82, "band_gap_with_spin_orbit_eV": 0.8, "magnetic_order": "none"}, "notes_on_the_results": {"notes": ["At their nearest, the two edges' k-points lie 0.29 Å⁻¹ apart.", "The remaining notes are on the crystal's structure and ground state.", "Learned potentials relaxed some other structures of this formula and put them higher, and DFT didn't calculate them, so one may still be lower."]}, "run_times": {"this_property": ["HSE06 single point with band energies (20 atoms, 20 k-points, bands at 6 k-points): 43 s on 32 vCPUs (AMD EPYC).", "HSE06 single point with band energies (20 atoms, 6 k-points, bands at 3 k-points): 37 s on 16 vCPUs (AMD EPYC).", "HSE06+SOC single point with band energies (20 atoms, 6 k-points, bands at 3 k-points): 2.5 min on 32 vCPUs (AMD EPYC).", "Together these used 1.9 vCPU-hours."]}}